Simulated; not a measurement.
{"formula": "InCl", "space_group": "P2_13", "property": "relaxed structure and ground state", "method": {"name": "rVV10", "program": "VASP 6.6.1", "in_general": "The crystal is relaxed with density functional theory in VASP, a plane-wave PAW code, using rVV10, a nonlocal van der Waals functional, with spin. DFT starts from a learned potential's guess (PET-MAD or PET-OMat) where that lies near the starting structure, and from the starting structure too where the guess goes far. A few collinear magnetic orders are tried wherever a moment survives, and the relaxation keeps the starting symmetry unless such an order lowers it. All this is at 0 K, for perfectly ordered crystals, without zero-point energy, spin–orbit coupling or a Hubbard U. VASP gives the energies, forces and stresses, and our own optimiser moves the atoms and the cell, with the stress corrected for the finite cutoff."}, "values": {"volume_Å3_per_atom": 29.61, "density_g_per_cm3": 4.21, "formation_energy_eV_per_atom": -1.041, "band_gap_eV": 2.04, "least_direct_gap_eV": 2.04, "magnetic_order": "none"}, "structure": {"cell": {"a": 12.375}, "sites": [["In", "4a", 0.0309, 0.0309, 0.0309], ["In", "4a", 0.4681, 0.4681, 0.4681], ["In", "12b", 0.0298, 0.753, 0.7787], ["In", "12b", 0.0293, 0.7486, 0.2798], ["Cl", "4a", 0.2079, 0.2079, 0.2079], ["Cl", "4a", 0.796, 0.796, 0.796], ["Cl", "12b", 0.0001, 0.2972, 0.9515], ["Cl", "12b", 0.0077, 0.2974, 0.4481]], "relaxed_in": "rVV10", "starting_structure": "a measured one from the Crystallography Open Database", "before_relaxation": {"space_group": "P2_13", "cell": {"a": 12.368}, "sites": [["In", "4a", 0.032, 0.032, 0.032], ["In", "4a", 0.469, 0.469, 0.469], ["In", "12b", 0.028, 0.752, 0.778], ["In", "12b", 0.0292, 0.7487, 0.2788], ["Cl", "4a", 0.2029, 0.2029, 0.2029], ["Cl", "4a", 0.7983, 0.7983, 0.7983], ["Cl", "12b", 0.004, 0.304, 0.9472], ["Cl", "12b", 0.0097, 0.3025, 0.45]]}}, "measured": ["Measured at an unlisted temperature: a = 12.368 Å (Acta Crystallographica 20, 905, 1966; COD 2310999). The relaxed volume is 0.2% larger. In the measured cell, the relaxed fractional coordinates put every atom within 0.12 Å of its measured place."], "notes_on_the_results": {"notes": ["Relaxed InCl: space group P2_13, 64 atoms in the primitive cell, 29.61 Å³ per atom, 4.21 g/cm³", "Neighbours: In1, In2 and In3 have 6 Cl (3 at 2.92 to 2.98 and 3 at 3.40 to 3.51 Å) and 3 In at 3.60 to 3.66 Å [more Cl from 3.79 Å]. In4 has 6 Cl at 2.92 to 3.48 Å and 3 In at 3.65 Å. Cl1 and Cl2 have 6 In (3 at 2.95 to 2.98 and 3 at 3.40 to 3.48 Å). Cl3 has 6 In at 2.92 to 3.46 Å. Cl4 has 6 In (3 at 2.92 to 2.98 and 3 at 3.46 to 3.51 Å).", "Formation energy: −1.041 eV per atom, from fcc In (space group Fm-3m, not its usual form) and Cl₂ molecules.", "Magnetism: no moments survive from a start with parallel spins.", "Band gap (rVV10): 2.04 eV, direct, at a point near k = (0.17, 0, 0.14). Here k is in the reciprocal axes of the conventional cell."]}, "run_times": {"this_calculation": ["The learned potential PET-MAD, first guess at the structure, which DFT may not use (64 atoms): 14 s on 4 vCPUs (AMD EPYC).", "VASP, rVV10 single point (64 atoms, 4 k-points, spin-polarised, light settings): 12 min on 32 vCPUs (AMD EPYC).", "The learned potential PET-OMat, finite-difference Hessian to precondition DFT's relaxation, 2 runs (64 atoms): 15 to 17 s each on 4 vCPUs (AMD EPYC).", "VASP, rVV10 relaxation, 2 runs (64 atoms): 57 min (3×3×3 k-mesh, 4 steps) and 69 min (4 k-points, 9 steps) on 32 vCPUs (AMD EPYC).", "VASP, rVV10 single point with band energies (64 atoms, 2×2×2 k-mesh, bands at 51 k-points): 5.8 h on 32 vCPUs (AMD EPYC).", "Together these used 258 vCPU-hours."]}}